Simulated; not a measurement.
{"formula": "Sc2Pt9Bi", "space_group": "P4/mmm", "property": "electric field gradients and quadrupole couplings", "method": {"name": "r²SCAN", "program": "dft", "known_error": "These runs use's own PAW data, which differ from the ground state's."}, "notes": ["Spin–orbit coupling is left out, which can move the gradients at and beside Pt and Bi. In our tests it moved some heavy elements' by next to nothing, and Bi's in Bi₂Se₃ by over half.", "At Sc, Pt1, Pt2, Pt3 and Pt4, a coarser mesh of k-points may change the gradient by up to a quarter, or by 0.04 × 10²¹ V/m² where it is small."], "structure": {"cell": {"a": 4.01, "c": 12.211}, "sites": [["Sc", "2g", 0, 0, 0.3405], ["Pt", "1c", 0.5, 0.5, 0], ["Pt", "2e", 0, 0.5, 0.5], ["Pt", "2h", 0.5, 0.5, 0.3376], ["Pt", "4i", 0, 0.5, 0.1781], ["Bi", "1a", 0, 0, 0]], "relaxed_in": "r²SCAN", "starting_structure": "a calculated one from the Alexandria database"}, "values": {"sites": {"Sc": {"Vzz_1e21_V_per_m2": -0.09, "asymmetry": 0.0, "isotope": "45Sc", "quadrupole_coupling_size_MHz": 0.494, "highest_NQR_line_MHz": 0.106}, "Pt1": {"Vzz_1e21_V_per_m2": -22.1, "asymmetry": 0.0}, "Pt2": {"Vzz_1e21_V_per_m2": -8.63, "asymmetry": 0.15}, "Pt3": {"Vzz_1e21_V_per_m2": -7.51, "asymmetry": 0.0}, "Pt4": {"Vzz_1e21_V_per_m2": -14.4, "asymmetry": 0.02}, "Bi": {"Vzz_1e21_V_per_m2": 13.4, "asymmetry": 0.0, "Vzz_axis": "along c", "isotope": "209Bi", "quadrupole_coupling_size_MHz": 137, "highest_NQR_line_MHz": 22.8}}}, "ground_state": {"method": "r²SCAN", "program": "dft", "energy_above_hull_meV_per_atom": 39, "magnetic_order": "none"}, "notes_on_the_results": {"notes": ["The gradients are for atoms at rest. Vzz is the tensor's principal value of largest size. A coupling is the size of eQVzz/h, for the isotope's tabulated quadrupole moment Q (Stone, IAEA, INDC(NDS)-0833, 2021, and for Bi arXiv:2503.19488). A site's number counts its element's sites in the structure's order.", "By Löwdin's projections in the DFT code, Bi's p orbital along the axis of Vzz holds 0.99 electrons, and the two across it 1.00 each on average. These counts move charge from anions to cations, so they compare only between sites with like neighbours, and to about 0.03 electron. In our tests an imbalance of under 0.2 electron followed the gradient poorly.", "The gradient at Pt1, Pt2, Pt3 and Pt4 is what is left of large parts that cancel.", "We haven't compared a gradient at Pt1, Pt2, Pt3 and Pt4 with measurement, so the known error doesn't cover it."]}, "run_times": {"this_property": ["r²SCAN single point with electric field gradients (12 atoms, 968 k-points): 50 s on 4 vCPUs (Intel Xeon).", "r²SCAN single point with electric field gradients on a coarser k-mesh as a check (12 atoms, 432 k-points): 43 s on 4 vCPUs (Intel Xeon).", "r²SCAN single point (12 atoms, 432 k-points): 21 s on 4 vCPUs (AMD EPYC).", "Together these used 7.6 vCPU-minutes."]}}